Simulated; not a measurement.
{"formula": "K2ZnCr2O8·2H2O", "space_group": "C2/c", "property": "relaxed structure and formation energy", "method": {"name": "r²SCAN", "program": "dft", "known_error": "On oxides and halides in our tests, it missed measured formation enthalpies by 0.07 eV per atom and volumes by 1% on average. Its competing phases and elements may have used one too. Put on one zero, their energies agreed within 0.13 meV per atom in nine of ten, but about one magnetic run in fifty ended in another state."}, "notes": ["The hull is built from a list of measured and predicted phases of these elements, in the same method. Most of those were relaxed by a learned potential and then loosely by DFT, which in a few left the potential's cell as it was.", "In our tests the cohesive energies of 22 transition metals missed by 0.4 eV per atom on average, and a compound carries its elements' errors in proportion.", "The formation energy leaves out zero-point energy, which matters with so much hydrogen.", "A label such as O1 counts that element's sites, in the structure's order.", "Our list of phases has no other structure of this formula, so none was compared.", "In a chromate or an alkali metal's vanadate, the gap in r²SCAN can be too wide, as four were by 15 to 23% in our tests."], "values": {"formation_energy_eV_per_atom": -1.703, "energy_above_hull_meV_per_atom": 0, "cohesive_energy_eV_per_atom": 4.22, "band_gap_eV": 2.96, "gap_is_direct": false, "least_direct_gap_eV": 3.05, "density_g_per_cm3": 2.96, "volume_Å3_per_atom": 12.14, "magnetic_order": "none", "dimensions_of_bonding": 3, "is_polar": false, "nearest_neighbours_Å": {"O–H": 0.98, "Cr–O": 1.63, "Zn–O": 2.05, "K–O": 2.7}, "neighbours": {"K": "9 O at 2.70 to 3.28 Å [1 more O at 3.54 Å]", "Zn": "6 O (2 at 2.05 and 4 at 2.11 Å) [ZnO₆ octahedron, angles 86 to 95°]", "Cr": "4 O (2 at 1.63, 1 at 1.65 and 1 at 1.67 Å) [CrO₄ tetrahedron]", "O1": "1 Cr at 1.65 Å, 1 Zn at 2.11 Å (Cr–O–Zn 131°) and 1 K at 2.75 Å", "O2": "1 Cr at 1.67 Å, 1 Zn at 2.05 Å (Cr–O–Zn 131°) and 2 K at 2.76 and 2.80 Å", "O3": "2 H at 0.98 Å (102° apart), 1 Zn at 2.11 Å and 1 K at 2.78 Å", "O4": "1 Cr at 1.63 Å and 2 K at 2.70 and 2.78 Å", "O5": "1 Cr at 1.63 Å and 3 K (1 at 2.93, 1 at 3.27 and 1 at 3.28 Å)", "H1 and H2": "1 O at 0.98 Å, facing 1 O at 1.79 to 1.82 Å (O–H···O 154 to 165°)"}, "shortest_distances_of_other_pairs_Å": {"Zn–Cr": 3.4, "K–Cr": 3.46, "K–Zn": 3.77, "Cr–Cr": 3.85}, "lowest_mixture_of_other_formulas": [{"formula": "K2CrO4", "space_group": "Pnma", "share_of_atoms": 0.368, "formation_energy_eV_per_atom": -2.149, "structure_is_from": "the Materials Project"}, {"formula": "H2O", "space_group": "Cmc2_1", "share_of_atoms": 0.316, "formation_energy_eV_per_atom": -1.045, "structure_is_from": "the Materials Project"}, {"formula": "ZnCrO4", "space_group": "Cmcm", "share_of_atoms": 0.316, "formation_energy_eV_per_atom": -1.774, "structure_is_from": "the Materials Project"}], "energy_above_that_mixture_meV_per_atom": -21}, "structure": {"cell": {"a": 14.933, "b": 5.625, "c": 12.317, "beta": 116.87}, "sites": [["K", "8f", 0.1338, 0.1709, 0.0497], ["Zn", "4e", 0, 0.1486, 0.25], ["Cr", "8f", 0.1117, 0.3484, 0.7118], ["O", "8f", 0.0373, 0.4187, 0.1589], ["O", "8f", 0.0457, 0.0982, 0.6626], ["O", "8f", 0.1465, 0.1709, 0.3946], ["O", "8f", 0.1646, 0.3552, 0.86], ["O", "8f", 0.1973, 0.3623, 0.6645], ["H", "8f", 0.1545, 0.3432, 0.4065], ["H", "8f", 0.1979, 0.1312, 0.3685]], "relaxed_in": "r²SCAN", "before_relaxation": {"source": "a calculated one from the Materials Project", "space_group": "C2/c", "cell": {"a": 15.11, "b": 5.748, "c": 12.532, "beta": 115.02}, "sites": [["K", "8f", 0.1308, 0.1813, 0.044], ["Zn", "4e", 0, 0.1546, 0.25], ["Cr", "8f", 0.1134, 0.3427, 0.7098], ["O", "8f", 0.0385, 0.4276, 0.1596], ["O", "8f", 0.0491, 0.0919, 0.6643], ["O", "8f", 0.1427, 0.1703, 0.3929], ["O", "8f", 0.1671, 0.3533, 0.8551], ["O", "8f", 0.1961, 0.3581, 0.6559], ["H", "8f", 0.1501, 0.3383, 0.4104], ["H", "8f", 0.195, 0.1384, 0.3664]]}}, "notes_on_the_results": {"notes": ["DFT reaches this structure both by itself and after a learned potential has taken the relaxation's first steps. No distortion of lower symmetry was looked for, except any that an order of spins or orbitals brings, so the crystal may be unstable against one.", "Through its 6 O, Zn shares corners with 4 Cr. Through its 4 O, Cr shares corners with 2 Zn. That count leaves out K.", "The formation energy is relative to bcc K, hcp Zn, antiferromagnetic bcc Cr, O₂ molecules and H₂ molecules.", "The relaxed crystal is itself among the listed phases, one from the Materials Project, and the Materials Project or the COD lists a sample in its space group.", "No moments survive from a start with parallel spins.", "The band gap is indirect, from Γ to the zone-boundary point k = (0.5, 0.5, −0.5). The least direct gap lies at Γ. Here k is in the reciprocal axes of the conventional cell."]}, "run_times": {"relaxation_and_ground_state": ["The learned potential PET-OMat, first guess at the structure, which DFT may not use (38 atoms): 22 s on 4 vCPUs (AMD EPYC).", "r²SCAN single point, 3 runs (38 atoms): from 15 s (24 k-points, spin-polarised) to 21 s (108 k-points) on 16 vCPUs (AMD EPYC), summing to 53 s.", "r²SCAN relaxation, 2 runs (38 atoms, 7 steps): 13 s (25 k-points) and 17 s (24 k-points) on 16 vCPUs (AMD EPYC).", "r²SCAN single point with band energies, 2 runs (38 atoms, 24 k-points): 13 s (bands at 27 k-points) and 16 s (bands at 65 k-points) on 16 vCPUs (AMD EPYC).", "Together these used 31 vCPU-minutes."]}}